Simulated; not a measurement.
{"formula": "Ca3Ga2Ge4O14", "space_group": "C2", "property": "effective masses", "method": {"name": "r²SCAN without spin–orbit coupling or phonons, as the bare bands' conductivity masses, averaged over each edge's carriers at 300 K", "program": "The DFT code and BoltzTraP2 26.3.1", "known_error": "We have no test on bands as narrow as its holes', whose masses depend strongly on the functional, and whose real carriers often hop as small polarons, while in our tests the electrons' masses of 12 semiconductors were 8% off HSE06's."}, "notes": ["A carrier's mass is the harmonic mean over directions.", "The distance to the next band is the least at one k-point, among the states within 0.1 eV of the edge.", "Coordinates of k are in the reciprocal axes of the conventional cell.", "The remaining notes are on the crystal's structure and ground state.", "The gap in r²SCAN is typically 20 to 30% too narrow, by our tests."], "structure": {"cell": {"a": 13.868, "b": 8.166, "c": 4.97, "beta": 91.39}, "sites": [["Ca", "2a", 0, 0, 0], ["Ca", "4c", 0.2137, 0.3821, 0.9998], ["Ga", "4c", 0.1141, 0.7143, 0.4829], ["Ge", "2a", 0, 0.5912, 0], ["Ge", "2b", 0, 0.345, 0.5], ["Ge", "4c", 0.1688, 0.0919, 0.4663], ["O", "4c", 0.0351, 0.7608, 0.7634], ["O", "4c", 0.0681, 0.4384, 0.7556], ["O", "4c", 0.0713, 0.2045, 0.3127], ["O", "4c", 0.1095, 0.5579, 0.2168], ["O", "4c", 0.1539, 0.9033, 0.2997], ["O", "4c", 0.1651, 0.089, 0.8101], ["O", "4c", 0.2308, 0.6812, 0.6817]], "relaxed_in": "r²SCAN", "starting_structure": "a calculated one from the Materials Project"}, "values": {"electron_mass_mₑ": 0.4, "electron_masses_by_direction_mₑ": {"at 11° from the normal to the ab plane": 0.38, "along b": 0.4, "at 11° from a": 0.41}, "electron_density_of_states_mass_mₑ": 0.39, "effective_density_of_conduction_states_at_300_K_per_cm3": 6.1e+18, "conduction_bottom_at": "Γ", "distance_to_the_next_conduction_band_eV": 2.4, "hole_mass_mₑ": 9.4, "hole_masses_by_direction_mₑ": {"at 24° from c": 6.6, "at 6° from [101]": 9.5, "along b": 16}, "hole_density_of_states_mass_mₑ": 11, "effective_density_of_valence_states_at_300_K_per_cm3": 9.4e+20, "valence_top_at": "zone-boundary point k = (0, 0, 0.5)", "distance_to_the_next_valence_band_eV": 0.09}, "ground_state": {"method": "r²SCAN", "program": "dft", "energy_above_hull_meV_per_atom": 31, "magnetic_order": "none"}, "run_times": {"this_property": ["r²SCAN single point with band energies, 6 runs (23 atoms, 36 k-points): from 14 s (bands at 54 k-points) to 82 s (bands at 290 k-points) on 16 vCPUs (AMD EPYC), summing to 4.5 min.", "BoltzTraP2, band interpolation and Boltzmann transport (23 atoms, 6 bands, 494 irreducible k-points): 18 s on 4 vCPUs (Intel Xeon).", "Together these used 73 vCPU-minutes."]}}